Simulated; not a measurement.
{"what": "The passage of one Ru atom through monolayer 1H-WSe₂ with one W vacancy.", "series": ["Metals through monolayer 1H-WSe₂ with one W vacancy (the metal changes)", "Ru through openings in monolayer 1H-WSe₂ (the opening changes)", "Ru through sheets with one metal vacancy (the sheet changes)"], "method": "Plane-wave PAW DFT in our DFT code, with a smooth cutoff about 450 eV, Gaussian smearing of 0.01 eV, a dipole correction and a search for lower electronic states at each minimum and top. Structures, and every value that names no other method, are from r²SCAN+rVV10 on Γ alone, at its own lattice constant. The values of HSE06+rVV10, rev-vdW-DF2, RPBE are single points at those structures, and not their own minima or saddles. HSE06's rVV10 has our DFT code's own fitted damping. RPBE has no dispersion. Each value under energies includes the change that r²SCAN+rVV10 gave on a Γ-centred 3×3 k-mesh. The periodic cell is neutral, with one guest, and the sheet free-standing, with no substrate, metal film or field. Energies are static, with no zero-point or thermal terms, and with collinear spin and no spin–orbit coupling.", "search": "The learned potential PET-MAD-S 1.6 proposed the structures: it dropped the atom on up to ten spots of each face (or of one, where they're alike) and put it at 16 random places in the sheet, all within 2.5 Å of the defect's middle, and relaxed 3 ways through, of which 1 had its minima relaxed in DFT. The minima and tops given here were then relaxed in r²SCAN+rVV10, with every atom free and the cell fixed, the tops by a climbing elastic band. The atom was also dropped into the widest channel, and straight over the potential's best landing, in r²SCAN+rVV10 itself. The path is the lowest over all those hops, which may be joined through copies by symmetry. Hops that looked far lower than the highest weren't climbed. No path was tried on which the atom stays behind in place of one of the sheet's, so a lower route may exist.", "lab_check": "The barriers are unchecked, as we found no measured one for a metal's passage through a known opening. Against related measurements, mostly on supported sheets or bulk crystals, r²SCAN+rVV10 missed two of our marks. Taking a top under the free atom's energy plus 0.3 eV as passable, it gave 4 of 5 reported outcomes (3 of them inferred with DFT's help), but not the only one that was blocked, Au at bilayer silica. For K on graphene it gave a binding 46% (0.46 eV) stronger, and a height just over 7% lower, than those on graphite, against marks of 25% and 7%. It met our marks on 6 bond lengths in graphene's holes (1.2% off on average; 4 are EXAFS fits of N-doped carbon powders) and on adatoms' sites and magnetism (5 of 6 right, but not Co's site).", "known_errors": "The search can miss a lower path or minimum. A second one, with other random starts and twice the effort, moved 5 of 58 random cases' barriers by over 0.1 eV: one down by 0.4 eV (53%), and four up by 8 to 14%. Another learned potential led DFT to a barrier over 0.1 eV lower in 2 of 27 (by 4 to 5%), and to such a deeper minimum in 1 of 28 (by 7% of its binding). Cells about twice as large moved 10 barriers by 0.05 eV on average (1.5% of their mean, but 45% of the smallest), and their binding energies by up to 7%, though the cases that depend most on the k-mesh weren't among them. In 4 cases VASP, on the same structures, differed by up to 0.02 eV in the barrier (at most 8%) and up to 0.13 eV in the binding energy (29% of that one).", "definitions": "A minimum counts if the guest has pulled none of the sheet's atoms from its place and lies within 3.3 Å of the defect's axis, or else only where no other was found. A landing is the lowest such one that an atom dropped from that side relaxed into, which can lie within the sheet, or at which the proposed paths stopped at over 2.2 Å from the middle on that side, if the way from there has the same top. A barrier is the path's top over that landing, so it leaves out the energy to get away again afterwards. The binding energy is the free atom's and the empty sheet's, less that of the deepest minimum that counts, which needn't lie on the path. A height is over the sheet's middle plane, as that lies about the atom. The solid metal is hcp Ru.", "doubts": ["Some of these results are doubtful; see the notes after them."], "empty_sheet": {"cell": "W26Se54", "unstrained_lattice_constant_A": 3.299, "faces_are_alike": false, "widest_straight_channel_radius_to_the_nuclei_A": 1.87, "cell_moment_muB": {"r²SCAN+rVV10": 0.0, "HSE06+rVV10": 0.0, "rev-vdW-DF2": 0.0, "RPBE": 0.0}, "highest_filled_and_lowest_empty_level_from_the_upper_vacuum_eV": {"r²SCAN+rVV10": [-5.15, -4.73], "HSE06+rVV10": [-5.41, -4.64]}, "about": "This is the lowest form that was found from starts near the plain cut. One whose atoms have hopped to other sites could be lower.", "largest_move_as_the_opening_relaxed_A": 0.28}, "free_atom_moment_muB": {"r²SCAN+rVV10": 4.0, "HSE06+rVV10": 4.0, "rev-vdW-DF2": 4.0, "RPBE": 4.0}, "outcome": "A trap lies on the path, out of which the atom has to climb about 5.7 eV in r²SCAN+rVV10, more than the barrier from above. On the way from below the atom meets a trap, out of which it has to climb about 5.7 eV in r²SCAN+rVV10, more than the barrier from that side. In r²SCAN+rVV10 the opening holds the atom 8.0 eV more tightly than the perfect sheet does, so getting away costs more than passing.", "energies": {"barrier_from_above_eV": {"r²SCAN+rVV10": 0.37, "HSE06+rVV10": 0.36, "rev-vdW-DF2": 0.34, "RPBE": 0.38}, "barrier_from_below_eV": {"r²SCAN+rVV10": 0.37, "HSE06+rVV10": 0.36, "rev-vdW-DF2": 0.34, "RPBE": 0.38}, "binding_energy_eV": {"r²SCAN+rVV10": 10.2, "HSE06+rVV10": 10.4, "rev-vdW-DF2": 10.42, "RPBE": 9.14}, "top_over_the_free_atom_eV": {"r²SCAN+rVV10": -4.44, "HSE06+rVV10": -4.2, "rev-vdW-DF2": -4.78, "RPBE": -3.74}, "top_over_the_deepest_minimum_eV": {"r²SCAN+rVV10": 5.76, "HSE06+rVV10": 6.2, "rev-vdW-DF2": 5.64, "RPBE": 5.4}, "deepest_minimum_over_the_solid_metal_eV": {"r²SCAN+rVV10": -3.53}, "top_over_the_solid_metal_eV": {"r²SCAN+rVV10": 2.23}, "deepest_minimum_over_an_adatom_on_the_perfect_sheet_eV": {"r²SCAN+rVV10": -8.02, "HSE06+rVV10": -8.46, "rev-vdW-DF2": -7.91, "RPBE": -7.54}, "top_over_an_adatom_on_the_perfect_sheet_eV": {"r²SCAN+rVV10": -2.27, "HSE06+rVV10": -2.25, "rev-vdW-DF2": -2.27, "RPBE": -2.13}}, "agreement": {"barrier_from_above": "The 4 functionals span 0.04 eV (11% of r²SCAN+rVV10's value), and agree on the sign.", "binding_energy": "The 4 functionals span 1.28 eV (13% of r²SCAN+rVV10's value), and agree on the sign.", "top_over_the_free_atom": "The 4 functionals span 1.04 eV (23% of r²SCAN+rVV10's value), and agree on the sign."}, "landing_from_above": {"height_A": 2.51, "nearest_neighbours_A": {"Se": [2.28, 2.28, 2.28]}, "guest_hirshfeld_moment_muB": 0.08, "guest_bader_charge_e": 0.31, "largest_move_of_a_sheet_atom_A": 0.41, "cell_moment_muB": {"r²SCAN+rVV10": 2.0, "HSE06+rVV10": 2.0, "rev-vdW-DF2": 2.0, "RPBE": 2.0}, "highest_filled_and_lowest_empty_level_from_the_upper_vacuum_eV": {"r²SCAN+rVV10": [-4.86, -4.52], "HSE06+rVV10": [-5.12, -4.43]}}, "landing_from_below": {"height_A": -2.51, "nearest_neighbours_A": {"Se": [2.28, 2.28, 2.28]}, "guest_hirshfeld_moment_muB": 0.08, "guest_bader_charge_e": 0.31, "largest_move_of_a_sheet_atom_A": 0.56, "cell_moment_muB": {"r²SCAN+rVV10": 2.0, "HSE06+rVV10": 2.0, "rev-vdW-DF2": 2.0, "RPBE": 2.0}, "highest_filled_and_lowest_empty_level_from_the_upper_vacuum_eV": {"r²SCAN+rVV10": [-4.96, -4.63], "HSE06+rVV10": [-5.23, -4.53]}}, "deepest_minimum": {"height_A": 0.0, "nearest_neighbours_A": {"Se": [2.42, 2.42, 2.53, 2.53, 2.53, 2.53], "W": [3.06, 3.06]}, "guest_hirshfeld_moment_muB": 0.0, "guest_bader_charge_e": 0.34, "largest_move_of_a_sheet_atom_A": 0.43, "cell_moment_muB": {"r²SCAN+rVV10": 0.0, "HSE06+rVV10": 0.0, "rev-vdW-DF2": 0.0, "RPBE": 0.0}, "highest_filled_and_lowest_empty_level_from_the_upper_vacuum_eV": {"r²SCAN+rVV10": [-4.64, -4.01], "HSE06+rVV10": [-4.96, -3.85]}}, "top_of_the_path": {"height_A": 2.24, "nearest_neighbours_A": {"Se": [2.29, 2.3, 2.31]}, "guest_hirshfeld_moment_muB": 1.26, "guest_bader_charge_e": 0.36, "largest_move_of_a_sheet_atom_A": 0.58, "cell_moment_muB": {"r²SCAN+rVV10": 2.0, "HSE06+rVV10": 2.0, "rev-vdW-DF2": 2.0, "RPBE": 2.0}, "highest_filled_and_lowest_empty_level_from_the_upper_vacuum_eV": {"r²SCAN+rVV10": [-4.78, -4.51], "HSE06+rVV10": [-5.14, -4.45]}, "energy_of_bending_the_sheet_alone_eV": 0.72}, "path": {"about": "From above to below, in r²SCAN+rVV10, without the finer mesh. Energies count from the landing from above, and the images' include the smearing's entropy.", "steps": [{"minimum_eV": 0.0, "height_A": 2.51, "nearest_neighbours_A": {"Se": [2.28, 2.28, 2.28]}}, {"hop": "climbed", "top_eV": 0.37, "images_height_A": [2.51, 2.24, 1.37, 0.35, 0.02, 0.0], "images_eV": [0.0, 0.37, -0.56, -4.51, -5.32, -5.34], "images_cell_moment_muB": [2.0, 2.0, 2.0, 0.0, 0.0, 0.0]}, {"minimum_eV": -5.34, "height_A": 0.0, "nearest_neighbours_A": {"Se": [2.42, 2.42, 2.53, 2.53, 2.53, 2.53], "W": [3.06, 3.06]}}, {"hop": "climbed", "top_eV": 0.37, "images_height_A": [0.0, -0.14, -0.4, -0.95, -1.66, -2.24, -2.51], "images_eV": [-5.34, -4.88, -4.37, -2.13, 0.06, 0.37, 0.0], "images_cell_moment_muB": [0.0, 0.0, 0.0, 0.0, 2.0, 2.0, 2.0]}, {"minimum_eV": 0.0, "height_A": -2.51, "nearest_neighbours_A": {"Se": [2.28, 2.28, 2.28]}}], "crosses_this_far_from_the_axis_A": 0.3}, "structures": {"about": "Cartesian positions in Å, from r²SCAN+rVV10, of the guest and of 24 of the sheet's atoms about its way.", "cell": [[14.846, 8.572, 0.0], [-14.846, 8.572, 0.0], [0.0, 0.0, 17.0]], "empty": ["W 3.34 -0.06 0.00", "Se -3.28 1.87 1.69", "Se -3.23 1.89 -1.60", "Se 1.62 -0.92 1.52", "Se 1.77 -1.02 -1.77", "W -1.61 2.90 0.11", "Se 0.00 2.09 1.87", "Se 0.00 1.78 -1.42", "Se -1.66 4.84 1.73", "Se -1.64 4.77 -1.61", "W 1.61 2.90 0.11", "Se 3.28 1.87 1.69", "Se 3.23 1.90 -1.60", "Se 1.64 4.77 -1.61", "W -1.73 -2.85 -0.11", "Se 0.00 -3.72 1.54", "Se 0.00 -3.79 -1.74", "W 1.73 -2.85 -0.12", "Se -3.31 -3.81 1.62", "Se -4.99 -0.98 1.66", "Se -4.99 -0.96 -1.69", "W -3.34 -0.06 0.00", "Se -1.63 -0.92 1.52", "Se -1.76 -1.02 -1.76"], "landing_from_above": ["Ru 0.00 -0.05 2.62", "W 3.40 0.02 0.02", "Se -3.33 1.92 1.69", "Se -3.29 1.90 -1.65", "Se 1.88 -1.05 1.81", "Se 1.63 -0.92 -1.48", "W -1.70 2.88 0.03", "Se 0.00 2.08 1.82", "Se 0.00 1.75 -1.42", "Se -1.67 4.80 1.68", "Se -1.64 4.75 -1.67", "W 1.69 2.89 0.03", "Se 3.33 1.92 1.69", "Se 3.29 1.90 -1.66", "Se 1.64 4.75 -1.67", "W -1.72 -2.89 -0.02", "Se 0.00 -3.77 1.63", "Se 0.00 -3.75 -1.67", "W 1.72 -2.89 -0.02", "Se -3.34 -3.85 1.66", "Se -5.03 -0.97 1.68", "Se -4.97 -0.96 -1.68", "W -3.40 0.02 0.03", "Se -1.88 -1.05 1.81", "Se -1.62 -0.91 -1.46"], "landing_from_below": ["Ru 0.00 -0.05 -2.62", "W 3.40 0.02 -0.03", "Se -3.29 1.90 1.65", "Se -3.33 1.92 -1.69", "Se 1.62 -0.91 1.47", "Se 1.88 -1.05 -1.81", "W -1.69 2.88 -0.03", "Se 0.00 1.76 1.42", "Se 0.00 2.08 -1.82", "Se -1.64 4.75 1.67", "Se -1.67 4.80 -1.68", "W 1.69 2.88 -0.03", "Se 3.29 1.90 1.65", "Se 3.33 1.92 -1.69", "Se 1.67 4.80 -1.68", "W -1.72 -2.89 0.02", "Se 0.00 -3.75 1.67", "Se 0.00 -3.77 -1.62", "W 1.72 -2.89 0.02", "Se -3.34 -3.82 1.69", "Se -4.97 -0.96 1.68", "Se -5.03 -0.97 -1.68", "W -3.40 0.02 -0.03", "Se -1.62 -0.91 1.47", "Se -1.88 -1.05 -1.81"], "deepest_minimum": ["Ru 0.27 -0.15 0.00", "W 3.33 -0.05 0.00", "Se -3.38 1.95 1.70", "Se -3.38 1.95 -1.69", "Se 1.76 -1.01 1.71", "Se 1.76 -1.01 -1.71", "W -1.79 2.90 0.00", "Se -0.07 1.80 1.57", "Se -0.07 1.80 -1.57", "Se -1.66 4.77 1.69", "Se -1.66 4.77 -1.69", "W 1.63 2.84 0.00", "Se 3.29 1.88 1.66", "Se 3.28 1.88 -1.66", "Se 1.63 4.73 -1.67", "W -1.64 -2.83 0.00", "Se 0.01 -3.79 1.66", "Se 0.01 -3.79 -1.66", "W 1.71 -2.86 0.00", "Se -3.28 -3.77 1.67", "Se -4.96 -0.95 1.69", "Se -4.96 -0.95 -1.69", "W -3.40 0.10 0.00", "Se -1.59 -0.84 1.57", "Se -1.59 -0.84 -1.56"], "top_of_the_path": ["Ru -0.13 0.09 2.38", "W 3.36 0.01 -0.02", "Se -3.32 1.90 1.75", "Se -3.22 1.86 -1.56", "Se 1.77 -1.01 1.70", "Se 1.67 -0.96 -1.62", "W -1.63 2.90 0.13", "Se 0.09 2.35 1.98", "Se 0.04 1.78 -1.33", "Se -1.67 4.87 1.71", "Se -1.64 4.73 -1.61", "W 1.69 2.96 0.05", "Se 3.33 1.91 1.67", "Se 3.27 1.91 -1.66", "Se 1.65 4.80 -1.67", "W -1.74 -2.94 -0.01", "Se 0.00 -3.81 1.62", "Se -0.02 -3.78 -1.69", "W 1.68 -2.89 -0.06", "Se -3.37 -3.92 1.66", "Se -5.05 -1.00 1.70", "Se -4.93 -0.95 -1.64", "W -3.35 -0.04 0.10", "Se -1.96 -1.22 1.88", "Se -1.61 -0.97 -1.45"]}, "notes_on_the_results": {"doubts": ["The program couldn't confirm that the top is a first-order saddle."]}, "run_times": ["relaxation with r²SCAN+rVV10 in our DFT code (3 atoms): 8 s on 8 vCPUs (AMD EPYC).", "starting structures, relaxed by the learned potential PET-MAD-S 1.6 (80 atoms): 45 s on 4 vCPUs (AMD EPYC).", "r²SCAN+rVV10 relaxations in our DFT code, with searches for lower electronic states, 28 runs (80 to 81 atoms): 159 to 1,532 s each on 16 vCPUs (AMD EPYC, Intel Xeon).", "a search for resting places and paths, by the learned potential PET-MAD-S 1.6 (81 atoms): 165 s on 8 vCPUs (AMD EPYC).", "r²SCAN+rVV10 climbing elastic band in our DFT code, with a search for lower electronic states at its top, 2 runs (81 atoms): 2,914 to 3,799 s each on 16 vCPUs (AMD EPYC).", "single points in our DFT code, with searches for lower electronic states, by r²SCAN+rVV10, rev-vdW-DF2, RPBE, 6 runs (1 to 81 atoms): 30 to 3,734 s each on 16 vCPUs (AMD EPYC).", "HSE06+rVV10 single point in our DFT code, started from r²SCAN+rVV10's, with searches for lower electronic states, 6 runs (1 to 81 atoms): 26 to 179 s each on one H200.", "single points in our DFT code, with searches for lower electronic states, by r²SCAN+rVV10 (80 atoms): 226 s on 16 vCPUs (AMD EPYC).", "r²SCAN+rVV10 relaxation of the solid metal in our DFT code (2 atoms): 10 s on 8 vCPUs (AMD EPYC)."]}